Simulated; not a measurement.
{"formula": "Ra2In2O5", "space_group": "Ima2", "property": "point defect", "of": {"defect": "Mg on In's site", "site": ["In", "4b", 0.25, 0.5599, 0.0163]}, "method": {"name": "HSE06 supercell at one k-point, with the atoms held where r²SCAN left them after a search in PBEsol, and corrected for its size", "program": "VASP 6.6.1, with our DFT code for the band gap and the permittivities, and pydefect 0.10.1 for the correction", "known_error": "Only two deep acceptors' levels were checked, which were 0.06 and 0.13 eV deeper than measured; it binds localised holes less deeply than our study in r²SCAN, by up to 2 eV in the widest gaps."}, "notes": ["VASP then ran HSE06 on four of the defect's structures and on the perfect cell, with the atoms held. Those are the states that were stable in r²SCAN or might become so, and the hybrid hasn't tested any other charge. The valence-band top is the perfect cell's highest level, moved by r²SCAN's step from its k-point to the true top, and the gap of 1.9 eV is HSE06's by our DFT code. These values leave out spin–orbit coupling, which hardly changes the ground state's gap.", "The remaining notes are on the crystal's structure and ground state.", "Nearly all the compounds of Ra from which the hull is built are copies of like elements' compounds, so a missing competing phase is likelier than usual.", "The gap of an oxide of Zn, Cd, In or tetravalent Sn in r²SCAN is often half the real one."], "caution": "Some of these results are doubtful; see the notes after them.", "values": {"stable_charges": null, "transition_levels": null}, "structure": {"cell": {"a": 16.945, "b": 6.203, "c": 6.092}, "sites": [["Ra", "8c", 0.1112, 0.0101, 0], ["In", "4a", 0, 0, 0.4961], ["In", "4b", 0.25, 0.5599, 0.0163], ["O", "4b", 0.25, 0.6521, 0.3433], ["O", "8c", 0.0064, 0.7459, 0.2497], ["O", "8c", 0.1366, 0.0491, 0.4784]], "relaxed_in": "r²SCAN", "starting_structure": "a guess, made by putting other elements into another crystal's structure, with its cell estimated from like compounds, by learned potentials and a fit to DFT's volumes"}, "ground_state": {"method": "r²SCAN", "program": "our DFT code", "energy_above_hull_meV_per_atom": 10, "magnetic_order": "none"}, "notes_on_the_results": {"notes": ["Charges from +3 to −1 were calculated, in a supercell of 72 atoms whose images lie 9.5 Å apart. There, at one mean-value k-point, away from Γ, VASP relaxed 16 defect structures with PBEsol, and then, with r²SCAN, the best at each charge that the defect held. A relaxation stops, often at its first step in the second functional, once it is predicted to gain under 4 meV more in the first or 8 meV in the second, and that gain is counted. One that runs out of steps may have up to 50 meV left. The size correction (after Kumagai and Oba) uses a static permittivity of 13.5 to 16.4 by axis. Of two sites it is on the one that is lowest at a charge of −1, by 0.33 eV in PBEsol. Its other charges were started only there, and on another site its levels may differ.", "Its levels in HSE06 aren't settled, since not every run finished soundly.", "Counting from the valence-band top, the study from r²SCAN's energies, in the same gap, has (0/−1) at 0.74 eV. That study's energy at a charge of 0 isn't plain r²SCAN's, whose self-interaction tends to spread a carrier. The trapped hole's energy is taken from its orbital, as calculated in the same structure without that carrier.", "These further numbers aren't settled. By HSE06's own states, at +1, 0 and −1, (+1/0) lies 0.15 eV above the valence-band top, and (0/−1) lies 0.45 eV above the valence-band top."]}, "run_times": {"this_property": ["Our DFT code, r²SCAN single point (18 atoms, 32 k-points): 44 s on 4 vCPUs (Intel Xeon).", "Our DFT code, HSE06 single point with band energies (18 atoms, 32 k-points, bands at 1 k-point): 2.8 min on 32 vCPUs (Intel Xeon).", "Our DFT code, r²SCAN single point with band energies (18 atoms, 64 k-points, bands at 4 k-points): 84 s on 4 vCPUs (Intel Xeon).", "Our DFT code, r²SCAN DFPT Γ-point phonons, permittivity and Born charges with their ground state (18 atoms, 75 k-points, 192-point k-mesh for the field's response in a reduced basis): 44 min on 16 vCPUs (Intel Xeon).", "pydefect, finite-size charge corrections, 22 runs: 2 to 4 s each on 4 vCPUs, summing to 57 s.", "Its runs, timed or not, include those on the perfect crystal, and the semilocal search for the defect's structures."]}}